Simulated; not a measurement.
{"formula": "CaRhSn3", "space_group": "I4mm", "property": "relaxed structure and formation energy", "method": {"name": "r²SCAN", "program": "dft", "known_error": "On alloys and other crystals with few anions or none in our tests, it missed measured formation enthalpies by 0.05 eV per atom and volumes by 1.5% on average. Its competing phases and elements may have used any of our builds. Put on one zero, their energies agreed within 0.13 meV per atom in nine of ten, but about one magnetic run in fifty ended in another state."}, "notes": ["A learned potential took the relaxation's first steps, and DFT finished it. No distortion of lower symmetry was looked for, except any that an order of spins or orbitals brings, so the crystal may be unstable against one.", "The values with spin–orbit coupling rest on a further run, with no atom moved. All the others leave it out.", "The hull is built from a list of measured and predicted phases of these elements, in the same method. Most of those were relaxed by a learned potential and then loosely by DFT, which in a few left the potential's cell as it was.", "In our tests the cohesive energies of 22 transition metals missed by 0.4 eV per atom on average, and a compound carries its elements' errors in proportion.", "The states at the Fermi level are averaged over about 0.1 eV.", "A label such as Sn1 counts that element's sites, in the structure's order.", "The formation energy is relative to fcc Ca, fcc Rh and grey Sn.", "Our list of phases has no other structure of this formula, so none was compared.", "r²SCAN puts grey tin, the reference for Sn, about 0.1 eV per atom too far below white tin, the metal (against the real difference in Mehl et al., arXiv:2010.07168). So a metal's formation energy can be about 0.1 eV too high for each Sn atom, as our fit to measured intermetallics also finds, with a wide scatter. That changes its energy above the hull only where elemental Sn is a competing phase."], "structure": {"cell": {"a": 4.746, "c": 11.071}, "sites": [["Ca", "2a", 0, 0, 0], ["Rh", "2a", 0, 0, 0.3467], ["Sn", "2a", 0, 0, 0.574], ["Sn", "4b", 0, 0.5, 0.2495]], "relaxed_in": "r²SCAN", "before_relaxation": {"source": "a calculated one from the Alexandria database", "space_group": "I4mm", "cell": {"a": 4.787, "c": 11.136}, "sites": [["Ca", "2a", 0, 0, 0], ["Rh", "2a", 0, 0, 0.3488], ["Sn", "2a", 0, 0, 0.5766], ["Sn", "4b", 0, 0.5, 0.2507]]}}, "values": {"formation_energy_eV_per_atom": -0.499, "energy_above_hull_meV_per_atom": 76, "cohesive_energy_eV_per_atom": 3.96, "band_gap_eV": 0.0, "states_at_fermi_level_per_eV_per_atom": 0.36, "unenhanced_sommerfeld_coefficient_mJ_per_K2_per_mol_of_atoms": 0.85, "density_g_per_cm3": 6.65, "volume_Å3_per_atom": 24.94, "magnetic_order": "none", "formation_energy_with_spin_orbit_eV_per_atom": -0.497, "band_gap_with_spin_orbit_eV": 0.0, "states_at_fermi_level_with_spin_orbit_per_eV_per_atom": 0.37, "dimensions_of_bonding": 3, "is_polar": true, "nearest_neighbours_Å": {"Rh–Sn": 2.52, "Ca–Sn": 3.45}, "neighbours": {"Ca": "12 Sn (4 at 3.45, 4 at 3.64 and 4 at 3.65 Å) and 5 Rh (4 at 3.76 and 1 at 3.84 Å)", "Rh": "5 Sn (1 at 2.52 and 4 at 2.61 Å) and 5 Ca (4 at 3.76 and 1 at 3.84 Å)", "Sn1": "1 Rh at 2.52 Å, 4 Sn at 3.07 Å and 4 Ca at 3.45 Å", "Sn2": "2 Rh at 2.61 Å (131° apart), 6 Sn (2 at 3.07 and 4 at 3.36 Å) and 4 Ca (2 at 3.64 and 2 at 3.65 Å) [distorted cuboctahedron]"}, "lowest_mixture_of_other_formulas": [{"formula": "CaRh4Sn6", "space_group": "I-42m", "share_of_atoms": 0.55, "formation_energy_eV_per_atom": -0.597, "structure_is_from": "OQMD"}, {"formula": "CaSn2", "space_group": "R-3m", "share_of_atoms": 0.45, "formation_energy_eV_per_atom": -0.548, "structure_is_by_analogy": true}], "energy_above_that_mixture_meV_per_atom": 76}, "notes_on_the_results": {"notes": ["No lower state came from starting with parallel or opposed spins."]}, "run_times": {"relaxation_and_ground_state": ["The learned potential PET-MAD, first guess at the structure, which DFT may not use (5 atoms): 11 s on 4 vCPUs (AMD EPYC).", "r²SCAN single point, 7 runs: from 8 s (5 atoms, 75 k-points, spin-polarised) to 20 s (10 atoms, 128 k-points, spin-polarised, light settings) on 4 vCPUs (AMD EPYC), summing to 91 s.", "r²SCAN single point (10 atoms, 128 k-points, spin-polarised, light settings): 10 s on 16 vCPUs (AMD EPYC).", "r²SCAN relaxation (5 atoms, 288 k-points, 5 steps): 16 s on 4 vCPUs (AMD EPYC).", "r²SCAN relaxation (5 atoms, 864 k-points, 5 steps): 12 s on 16 vCPUs (AMD EPYC).", "r²SCAN single point with band energies (5 atoms, 400 k-points, bands at 153 k-points): 24 s on 4 vCPUs (Intel Xeon).", "r²SCAN single point with density of states (5 atoms, 147 k-points, 1,176-point k-mesh for the density of states): 16 s on 4 vCPUs (AMD EPYC).", "r²SCAN+SOC single point with density of states (5 atoms, 147 k-points, 1,176-point k-mesh for the density of states): 12 s on 16 vCPUs (AMD EPYC).", "Together these used 20 vCPU-minutes."]}}